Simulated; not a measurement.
{"formula": "BaGa2Te4", "space_group": "Cccm", "property": "band gap", "method": {"name": "HSE06, without phonons or spin–orbit coupling, but for the values that name the coupling", "program": "dft", "known_error": "In our tests on 150 semiconductors to which it gave 1 to 4 eV, HSE06 missed the measured gap by 0.3 eV on average, and was up to about 1 eV too narrow in ionic ones."}, "notes": ["The change that spin–orbit coupling makes to the gap is from HSE06 made self-consistent with it.", "In our tests on 16 gaps under 4 eV, HSE06 with the coupling was 0.2 eV narrower than measured on average, and it can be 1 eV narrower in an ionic crystal.", "Coordinates of k are in the reciprocal axes of the conventional cell."], "values": {"band_gap_eV": 1.21, "gap_type": "indirect", "valence_top_at": "Γ", "conduction_bottom_at": "zone-boundary point k = (0, 1, 0)", "least_direct_gap_eV": 1.34, "least_direct_gap_at": "zone-boundary point k = (0, 1, 0)", "band_gap_with_spin_orbit_eV": 0.94, "least_direct_gap_with_spin_orbit_eV": 1.26}, "structure": {"cell": {"a": 6.743, "b": 12.023, "c": 12.06}, "sites": [["Ba", "4a", 0, 0, 0.25], ["Ga", "8l", 0.0007, 0.2551, 0], ["Te", "8k", 0.25, 0.25, 0.1686], ["Te", "8l", 0.2433, 0.9186, 0]], "relaxed_in": "r²SCAN+rVV10", "starting_structure": "a calculated one from the Alexandria database"}, "ground_state": {"method": "r²SCAN+rVV10", "program": "dft", "energy_above_hull_meV_per_atom": 0, "band_gap_eV": 0.82, "band_gap_with_spin_orbit_eV": 0.58, "magnetic_order": "none"}, "run_times": {"this_property": ["HSE06 single point with band energies (14 atoms, 32 k-points, bands at 1 k-point): 26 s on 32 vCPUs (AMD EPYC).", "HSE06 single point (14 atoms, 12 k-points): 13 s on 16 vCPUs (AMD EPYC).", "HSE06+SOC single point (14 atoms, 12 k-points): 95 s on 16 vCPUs (AMD EPYC).", "Together these used 43 vCPU-minutes."]}}